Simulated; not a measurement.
{"formula": "MoCr3", "space_group": "Fm-3m", "property": "optical response and colour of a metal", "method": {"name": "r²SCAN", "program": "dft", "known_error": "In our tests on 21 metals, its reflectance near 633 nm missed the measured one by 4 percentage points in the median, but by 19 to 28 in copper, TiN and AuAl₂, and in an earlier test by 38 in VN."}, "notes": ["The spectrum is that of independent particles, without local fields or spin–orbit coupling. The free electrons' damping isn't calculated, but taken as 0.1 eV. The transitions between bands are smeared by 0.1 eV, and their lifetimes, which would smooth peaks and dips, are left out.", "A reflectance is a flat surface's at normal incidence, and the colour is that of its mirror reflection in daylight. They and ε are means over polarisations. The film is free-standing and has that mean ε, and the sunlight is AM1.5G. The sphere is far smaller than the wavelength, and a value for a range is a mean over photon energy.", "These are the figures of the magnetic order that is given, and can change much with that order. The plasma energy and colour can be far off if the moments are false.", "The lowest plasmon is taken as the first energy at which ε₁ rises through zero with an ε₂ under 2, or under 5 if that zero is sharp. The strongest peak of energy loss can lie far higher. Over 8 eV ε₁ often grazes zero, so the plasmon can be many eV wide, and another zero could have counted. Its energy hasn't been tested against measurement.", "The remaining notes are on the crystal's structure and ground state.", "r²SCAN puts the magnetic metals Cr, Fe and Co too low in energy beside many of their compounds, so one that has been made can seem unstable, most of all where that element is among its competing phases.", "r²SCAN can give a metal moments that are too large, or that the real one lacks, and can choose the wrong order.", "r²SCAN's large moments on Cr made several metals' volumes over 5% too large in our tests."], "values": {"unscreened_plasma_energy_of_free_electrons_eV": 3.38, "lowest_plasmon_eV": 10.39, "interband_onset_eV": null, "reflectance_percent": {"450 nm": 61, "550 nm": 61, "633 nm": 59, "650 nm": 58}, "permittivity_at_633_nm": {"ε1": 26, "ε2": 36}, "interband_ε2": {"0.5 eV": 37, "0.75 eV": 16, "1 eV": 11, "1.25 eV": 14, "1.5 eV": 21, "2 eV": 36, "3 eV": 34, "5 eV": 13}, "colour_CIELAB": {"L*": 82, "a*": -1, "b*": 0, "C*": 1}, "sunlight_absorbed_by_an_opaque_piece_percent": 44, "daylight_through_a_10_nm_film_percent": 9, "absorption_of_a_small_sphere_in_water_um2_per_um3": {"400 to 700 nm": 6.0, "700 to 1350 nm": 2.0}, "mean_interband_ε2_from_800_to_2500_nm": 17}, "structure": {"cell": {"a": 5.998}, "sites": [["Mo", "4a", 0, 0, 0], ["Cr", "4b", 0.5, 0.5, 0.5], ["Cr", "8c", 0.25, 0.25, 0.25]], "relaxed_in": "r²SCAN", "starting_structure": "a calculated one from the Alexandria database"}, "ground_state": {"method": "r²SCAN", "program": "dft", "energy_above_hull_meV_per_atom": 92, "magnetic_order": "ferrimagnetic"}, "notes_on_the_results": {"notes": ["The mean ε₁ first rises through zero at 0.71 eV, but with an ε₂ of 21 that is too damped to count as a plasmon. The lowest zero that is sharp, or has little loss, is the plasmon at 10.39 eV.", "Up to 8 eV, the mean ε₂ of the transitions between bands has a local peak of 42 at 2.2 eV. It is already over 1 at 0.3 eV, the lowest energy that is looked at, so no onset is given. A clear window, in which it stays under 1 just above the plasmon, is looked for only where the plasmon lies under 5 eV.", "Between 0.5 and 5 eV, a small sphere of it in water absorbs with its most prominent peak at 0.77 eV, where its cross-section for each volume is 3.8 μm² per μm³ and ε is 4.7 + 18i. By 5 eV that cross-section has risen further, to 29. The sphere's plasmon needs ε₁ near −3.5 and a small ε₂."]}, "run_times": {"this_property": ["r²SCAN single point with independent-particle optics (4 atoms, 16×16×16 k-mesh, 67 bands, k·p interpolation between the k-points, spin-polarised): 57 s on 4 vCPUs (AMD EPYC)."]}}